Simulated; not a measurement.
{"material": "amorphous Si oxynitride with 73% N", "nominal_atomic_percent": {"N": 43.39, "O": 16.05, "Si": 40.56}, "how_its_cells_were_made": "The learned potential PET-MAD-S 1.6 cooled 6 melts of about 101 atoms (starting temperature 3900 to 4400 K) at 86 to 97 K/ps, with its pressure corrected to DFT's, to 45% of their starting temperature, and then to 300 K in a few ps. VASP, in r²SCAN+rVV10 without spin, then relaxed each glass's atoms and volume at 0 K. Springs kept the hot anions from pairing. So fast a quench leaves more disorder than a real glass has, and the composition may really crystallise or unmix.", "cell": "Number 4 of 6. One cell's values scatter about the glass's.", "atoms_in_the_cell": {"N": 44, "O": 16, "Si": 41}, "structure": {"method": "A learned potential's quench, last relaxed in r²SCAN+rVV10 by our DFT code.", "cubic_cell_side_angstrom": 10.394, "positions_angstrom": {"N": [[0.86, 2.49, 7.51], [6.28, 3.81, 0.81], [5.46, 6.32, 1.39], [4.14, 1.62, 3.83], [8.92, 2.84, 3.04], [9.02, 3.71, 0.41], [4.01, 9.64, 4.98], [1.74, 0.91, 5.43], [6.75, 6.6, 3.88], [9.38, 6.91, 4.96], [2.19, 1.59, 1.64], [5.76, 1.83, 8.98], [5.18, 1.15, 1.26], [3.46, 9.8, 2.29], [0.26, 1.46, 10.11], [10.17, 10.21, 7.38], [9.19, 1.81, 5.75], [0.3, 7.0, 0.89], [1.59, 9.5, 0.37], [0.67, 5.78, 6.35], [9.09, 5.89, 7.82], [0.51, 7.87, 8.44], [8.53, 1.93, 8.49], [6.01, 7.12, 9.05], [9.29, 8.8, 10.1], [8.71, 8.05, 2.5], [1.6, 8.39, 5.68], [9.65, 9.73, 4.79], [1.46, 6.16, 3.75], [4.02, 5.27, 10.16], [6.03, 9.09, 2.44], [7.7, 1.3, 0.87], [6.29, 2.98, 6.72], [4.15, 8.34, 10.15], [8.27, 4.42, 5.35], [2.72, 3.64, 4.84], [7.92, 8.24, 7.71], [2.06, 3.46, 10.11], [0.37, 3.6, 4.89], [9.94, 0.29, 2.14], [0.96, 4.06, 2.26], [3.76, 3.83, 2.21], [6.55, 5.89, 6.55], [7.26, 0.38, 6.55]], "O": [[1.76, 5.64, 8.69], [3.63, 3.69, 8.0], [8.04, 6.27, 0.48], [5.48, 4.16, 4.49], [4.43, 7.61, 3.54], [7.12, 4.88, 8.95], [5.37, 9.44, 7.79], [2.73, 7.35, 1.6], [4.09, 1.47, 6.59], [7.7, 0.65, 3.69], [6.38, 8.51, 5.54], [6.55, 9.58, 10.17], [4.24, 7.03, 5.91], [9.05, 5.41, 2.7], [2.99, 1.35, 8.89], [0.87, 8.51, 3.07]], "Si": [[1.56, 2.15, 9.09], [9.18, 3.15, 4.73], [3.05, 8.82, 0.96], [4.84, 6.73, 10.21], [2.2, 3.29, 1.39], [3.72, 1.08, 2.21], [5.53, 8.74, 9.22], [9.4, 8.84, 8.31], [0.72, 6.93, 5.12], [4.16, 3.36, 3.94], [0.57, 8.27, 10.11], [1.47, 2.65, 5.79], [9.27, 5.61, 6.14], [0.43, 6.25, 7.96], [8.57, 1.31, 2.45], [6.97, 1.84, 7.65], [6.12, 2.18, 0.27], [9.79, 1.53, 7.36], [1.46, 4.44, 3.91], [9.63, 4.04, 2.02], [4.57, 9.24, 3.4], [3.48, 0.84, 5.24], [9.02, 7.52, 0.87], [1.29, 7.1, 2.3], [9.82, 9.26, 3.13], [8.44, 6.68, 3.57], [0.9, 0.55, 1.04], [6.59, 4.28, 5.83], [5.93, 6.96, 5.43], [4.86, 4.71, 1.19], [0.65, 9.93, 5.84], [8.35, 0.44, 5.22], [2.88, 4.58, 9.15], [5.84, 7.31, 2.66], [4.25, 2.14, 8.08], [7.33, 6.36, 8.1], [3.28, 8.24, 5.53], [7.63, 4.73, 0.06], [6.33, 10.25, 1.21], [6.77, 9.23, 6.93], [9.04, 2.09, 10.1]]}}, "density": {"method": "The volume that VASP's r²SCAN+rVV10 gave after the learned potential's quench.", "known_error": "It was 4% from the measured density (root mean square) in 45 oxide glasses and dense films.", "g_per_cm3": 2.99}, "thermal_conductivity": {"method": "Calculated by the harmonic theory of Allen and Feldman, in r²SCAN+rVV10 without spin, by our plane-wave PAW DFT code. That relaxed the cell's atoms again at its volume, to 0.003 eV/Å, and found its force constants by perturbation theory, at 500 eV and Γ. They were interpolated to 4×4×4 wavevectors, with the long-ranged forces of the Born charges. A mode's diffusivity sums its couplings to the others by the heat flux, and we gave that sum's delta function a Gaussian's standard deviation of 1.8 meV, which is four spacings of the lower half of the modes. The modes have Bose–Einstein statistics, and the structure is frozen at every temperature. Anharmonicity, the long free paths of sound waves, any electrons' heat and a film's interfaces are left out.", "known_error": "It usually reads low, and it failed its check on films. For about 55 bulk oxide glasses at room temperature, it gave a median 0.8 of the measured value, and 0.65 to 1.1 for eight in ten. About a quarter of those were measured as diffusivities, which we multiplied by our own heat capacities. For 19 oxide and nitride films the median was 0.8 too, but that range was 0.5 to 1.6, and it predicted the changes between one laboratory's films no better than assuming none. In–Zn and In–Ga–Zn oxides read 0.45 to 0.75, and no oxide of Hf or Zr could be checked. Other temperatures are nearly unchecked, and the cold values can be much lower still, as Si₃N₄'s was at 100 K.", "cautions": ["Some of these results are doubtful; see the notes after them."], "at_300_k_w_per_m_k": 1.34, "along_x_y_and_z_at_300_k_w_per_m_k": [1.3, 1.4, 1.34], "by_temperature_w_per_m_k": {"100 K": 0.487, "150 K": 0.794, "200 K": 1.03, "250 K": 1.21, "300 K": 1.34, "400 K": 1.53, "500 K": 1.64, "600 K": 1.71}, "notes_on_the_results": {"cautions": ["In this cell, halving or doubling the Gaussian changes the value at 100 K by 14%."]}}, "dielectric_response": {"method": "Perturbation theory in r²SCAN+rVV10 by our DFT code, on a shifted 2×2×2 mesh, with the ions' part from the harmonic modes at Γ. One soft mode can dominate that part in a cell.", "known_error": "These weren't themselves checked against measurements. In 356 oxide cells both constants were a median 2% above those of a method in VASP, whose static constant erred by about 25% against measured oxides. That one was 1.6 to 1.8 times too high for five of nine films with much La or Zr, and only 0.4 to 0.6 of the four highest measured constants, those of Nb₂O₅, SrTa₂O₆, LaLuO₃ and a bismuth borate.", "electronic_dielectric_constant": 3.69, "static_dielectric_constant": 8.23, "mean_born_charges_e": {"N": -2.34, "O": -1.98, "Si": 3.28}}, "run_times": ["r²SCAN+rVV10 relaxation, perturbation theory with a field and Allen–Feldman sums in our DFT code (101 atoms): 352 s on 16 vCPUs (AMD EPYC)."]}